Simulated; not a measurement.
{"formula": "PdPt3S4", "space_group": "P4_2/m", "property": "electric field gradients and quadrupole couplings", "method": {"name": "r²SCAN", "program": "dft", "known_error": "In our tests on 74 crystals, 83 quadrupole couplings of various elements lay typically 10% from the measured ones, and within 25% four times in five, though small ones can be far off."}, "notes": ["The gradients are for atoms at rest. Vzz is the tensor's principal value of largest size. A coupling is the size of eQVzz/h, for the isotope's tabulated quadrupole moment Q (Stone, IAEA, INDC(NDS)-0833, 2021). A site's number counts its element's sites in the structure's order.", "Spin–orbit coupling is left out, which can move the gradients at and beside Pt. In our tests it moved some heavy elements' by next to nothing, and Bi's in Bi₂Se₃ by over half.", "The remaining notes are on the crystal's structure and ground state.", "With spin–orbit coupling a gap in r²SCAN is usually too narrow, so it needn't be nearer the real one than the gap without."], "caution": "The crystal's structure or ground state is in some doubt; see the notes after the results.", "structure": {"cell": {"a": 6.442, "c": 6.615}, "sites": [["Pd", "2c", 0, 0.5, 0], ["Pt", "2e", 0, 0, 0.25], ["Pt", "4j", 0.4724, 0.2565, 0], ["S", "8k", 0.1958, 0.3055, 0.2279]], "relaxed_in": "r²SCAN", "starting_structure": "a calculated one, made by putting other elements into a structure from the Materials Project or the Crystallography Open Database and relaxing it with the learned potential PET-OMat"}, "values": {"sites": {"Pd": {"Vzz_1e21_V_per_m2": null}, "Pt1": {"Vzz_1e21_V_per_m2": null}, "Pt2": {"Vzz_1e21_V_per_m2": null}, "S": {"Vzz_1e21_V_per_m2": -5.07, "asymmetry": 0.09, "Vzz_axis": "at 16° to its shortest bond (to Pd)", "isotope": "33S", "quadrupole_coupling_size_MHz": 8.5, "highest_NQR_line_MHz": 4.26}}}, "ground_state": {"method": "r²SCAN", "program": "dft", "energy_above_hull_meV_per_atom": 23, "magnetic_order": "none"}, "notes_on_the_results": {"notes": ["In 10²¹ V/m², Vzz comes out as +3.21 (asymmetry 0.60) at Pd, +5.92 (asymmetry 0.00) at Pt1 and +3.38 (asymmetry 0.15) at Pt2. That isn't given as a value, since it's what is left of large parts that cancel, on which our codes have disagreed.", "Among the atoms of S, Vzz lies along 4 different directions.", "By Löwdin's projections, S's p orbital along the axis of Vzz holds 1.54 electrons, and the two across it 1.45 each on average. These counts move charge from anions to cations, so they compare only between sites with like neighbours, and to about 0.03 electron. In our tests an imbalance of under 0.2 electron followed the gradient poorly.", "The remaining notes are on the crystal's structure and ground state.", "In r²SCAN, a gap as narrow as this crystal's is often half the real one, or less."]}, "run_times": {"this_property": ["r²SCAN single point with electric field gradients (16 atoms, 128 k-points): 15 s on 4 vCPUs (AMD EPYC).", "r²SCAN single point (16 atoms, 128 k-points): 17 s on 4 vCPUs (AMD EPYC).", "Together these used 2.1 vCPU-minutes."]}}